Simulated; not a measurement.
{"film": "hydrogenated amorphous silicon carbide (SiC:H) with 42% H", "guest": "Rh", "method": "Plane-wave PAW DFT in our DFT code, at Γ, in fixed periodic cells with one added atom of the guest. Many starts were proposed by a learned potential, and r²SCAN found every structure here, with a cutoff of 330 eV, coarse grids and a held total spin. Energies are single points at those structures, with a free spin and the program's search for lower electronic states, in r²SCAN, r²SCAN+rVV10 and PBEsol at 570 eV, and in HSE06 and DD-PBE0 at 510 eV. (The cutoffs are smooth, and the program's warnings quote their upper ends, 10% higher.) Another method may prefer another site, spin or path than r²SCAN's. DD-PBE0 is PBE0 with 1/ε∞ of exact exchange, here 0.24. A full shell with a wide gap was tested for a magnetic state only in r²SCAN. There is no spin–orbit coupling, and no thermal or zero-point term. A cell's highest filled and lowest empty Kohn–Sham levels are given where they lie at the guest, shifted for its images, which can put them outside the gap.", "cells": "The film is modelled by 5 periodic cells, with no surface, which were chosen from 12 for a low energy and a wide gap. Each was built from chosen groups, with no dangling bond, by Wooten, Winer and Weaire's bond switching on our own rough springs, at a chosen 1.95 g/cm³, so its chemistry is assumed, and a deposited film has more defects. The learned potential PET-MAD-S 1.6 then relaxed each, with or without a brief anneal, and kept whichever of 70 or more local disturbances lowered it, and r²SCAN+rVV10 relaxed it to zero stress. This record uses 3 of them.", "check_against_measurements": "We found no measured energy of solution or charge level to check these against. Ten ions' bonds in silica, two silicate glasses and As₂Se₃ were a mean of 3.7% from those in X-ray absorption, and mostly too long, which missed our mark of 3%. The measured ions have compensating charges nearby, which these lack, and six are in a glass of another composition.", "known_errors": "Cells scatter by a median 0.14 eV, and in 10 trials another seed's first search moved the stablest energy by a mean of 0.15 eV (each about 6% of a typical one), and at worst by 0.65 eV. In cells four times as large, 9 energies at charge +1 moved by a mean of 0.02 eV (about 1%), 16 at +2 by 0.10 eV (2%), and 10 at higher charges by 0.25 eV (5%), and at worst by 0.53 eV. About a tenth of charged sites have a potential that is centred away from the guest, and can be further off. VASP's r²SCAN, at the same structures, differed from 21 energies of solution by a mean of 0.04 eV (1.5%). A search twice as hard found a site over 0.1 eV lower for 16 of 81 charges, and ended that much higher for 3. Real films have rarer and deeper sites, and other defects, than a few small cells do, and their density may differ.", "film_alone": {"atoms_in_a_cell": {"Si": 40, "C": 44, "H": 60}, "density_g_per_cm3": 1.98, "r²SCAN_permittivity_at_Γ_as_a_median_of_three_cells": {"static": 5.76, "optical": 4.25}, "gap_at_Γ_eV": {"r²SCAN": 3.09, "r²SCAN+rVV10": 3.06, "PBEsol": 2.67, "HSE06": 3.7, "DD-PBE0": 4.37}}, "definitions": "An energy of solution is that of moving one atom from its own crystal (fcc Rh, relaxed in each semilocal method on a dense mesh), or from the vacuum, to the lowest site found in a cell. Any electrons go to or from the middle of that method's gap. A real contact sets another Fermi level, and each eV higher adds the charge × 1 eV, so a negative energy needn't mean that the metal dissolves. A charge is the whole cell's, and needn't be the guest's oxidation state. Its images are corrected by Kumagai and Oba's scheme. Charges from −1 to +3 were tried. A learned potential relaxed over 100 starts in a cell, in its voids and its bonds, and at each charge r²SCAN relaxed the lowest few and some others. In cell 1 r²SCAN also started from low sites found there for Ni. The guest replaces no atom, so a slow reaction with the film could end lower. A charge has values only if r²SCAN leaves no loose electron, hole or spin in the film in at least half of the cells, though the film's own bonds may take up or give a pair of electrons. A level under 0 or over the gap lies in a band. Two of the film's atoms count as bonded up to 0.33 Å over their covalent radii's sum, unless both are Si, Ge, B or P and they share two or more N, O or C neighbours. A bond is listed as broken or made only if their distance also changes by over 0.5 Å, and a metal's contacts with metals, Si or Ge aren't listed.", "stablest_charge_at_mid-gap": {"r²SCAN": "−1", "r²SCAN+rVV10": "−1", "PBEsol": "−1", "HSE06": "−1", "DD-PBE0": "−1"}, "its_mean_energy_of_solution_eV": {"from_its_crystal": {"r²SCAN+rVV10": 0.5, "PBEsol": 0.63}, "from_the_free_atom": {"r²SCAN": -4.92, "r²SCAN+rVV10": -5.29, "PBEsol": -6.05, "HSE06": -4.02, "DD-PBE0": -4.04}}, "references'_moments_μB": {"the_free_atom": 3.0}, "mean_charge_levels_over_the_valence_edge_eV": {"r²SCAN": {"+3/+1": -0.6, "+1/0": 0.92, "0/−1": 1.42}, "r²SCAN+rVV10": {"+3/+1": -0.61, "+1/0": 0.91, "0/−1": 1.42}, "PBEsol": {"+3/+1": -0.63, "+1/0": 0.84, "0/−1": 1.24}, "HSE06": {"+3/+1": -0.21, "+1/0": 1.34, "0/−1": 1.76}, "DD-PBE0": {"+3/+1": 0.12, "+1/0": 1.67, "0/−1": 2.1}}, "methods_agree_on": {"the_stablest_charge": true, "the_sign_from_its_crystal": true, "the_sign_from_the_free_atom": true}, "by_charge": {"−1": {"mean_from_its_crystal_eV": {"r²SCAN+rVV10": 0.5, "PBEsol": 0.63}, "mean_from_the_free_atom_eV": {"r²SCAN": -4.92, "r²SCAN+rVV10": -5.29, "PBEsol": -6.05, "HSE06": -4.02, "DD-PBE0": -4.04}, "r²SCAN_lowest_sites": {"cell 1": {"charge_correction_in_that_eV": 0.33, "film's_bonds_changed": {"broken": {"Si–H": 1}}, "neighbours_Å": "H 1.67, H 1.95, Si 2.21, H 2.23, Si 2.23, Si 2.35", "cell's_moment_μB": 0, "highest_filled_level": {"over_the_film's_valence_edge_eV": 1.75, "share_on_the_guest": 0.56}, "atoms_within_3.6_Å_of_the_guest_xyz": "H 0.24 0.16 1.64; H 1.17 -1.45 -0.58; Si 0.54 -0.94 -1.93; H -0.69 -2.08 0.40; Si 0.10 2.23 0.04; Si -1.31 1.08 -1.61; H 2.27 -0.01 0.94; H -2.39 1.08 0.56; C -2.72 0.78 -0.43; C -0.94 -3.16 0.49; C 3.16 0.62 0.91; C 1.75 2.79 -0.80; C -0.75 2.92 -1.64; H -1.69 2.50 1.74; C -0.74 3.03 1.65; Si -3.40 -0.96 -0.29; Si 3.15 1.60 -0.65"}, "cell 2": {"from_its_crystal_eV": 0.17, "charge_correction_in_that_eV": 0.3, "film's_bonds_changed": {"broken": {"Si–Si": 1, "Si–C": 1}}, "neighbours_Å": "C 2.07, Si 2.24, Si 2.27, Si 2.32", "cell's_moment_μB": 0, "atoms_within_3.6_Å_of_the_guest_xyz": "C -0.96 1.06 -1.50; Si -0.18 1.73 1.41; Si -1.76 -1.14 0.88; Si 0.86 -1.54 1.50; H 0.44 -2.23 -0.70; H -0.23 1.75 -1.92; H 2.27 0.84 -1.21; Si -2.28 1.80 -0.44; C -0.81 -2.47 1.76; H 2.08 2.41 -0.56; Si -1.76 0.08 -2.74; H 1.83 -2.59 1.02; H 3.11 0.51 1.17; C 0.06 -3.22 -0.99; C -1.31 3.08 0.56; H 3.30 -0.39 -1.09; C 2.76 1.81 -1.19; H 0.47 3.21 -1.44; C 1.69 -0.87 3.01; C 1.45 2.24 2.39"}, "cell 3": {"from_its_crystal_eV": -0.04, "charge_correction_in_that_eV": 0.22, "film's_bonds_changed": {"broken": {"Si–C": 2, "Si–H": 3}, "made": {"Si–C": 1, "Si–H": 2}}, "neighbours_Å": "H 1.58, H 1.73, H 2.16, Si 2.25, H 2.27, Si 2.29", "cell's_moment_μB": 0}}}, "0": {"mean_from_its_crystal_eV": {"r²SCAN+rVV10": 0.6, "PBEsol": 0.72}, "mean_from_the_free_atom_eV": {"r²SCAN": -4.8, "r²SCAN+rVV10": -5.19, "PBEsol": -5.95, "HSE06": -3.93, "DD-PBE0": -3.95}, "r²SCAN_lowest_sites": {"cell 1": {"film's_bonds_changed": {"broken": {"Si–H": 2}}, "neighbours_Å": "H 1.55, H 1.64, H 2.12, Si 2.28, Si 2.31, Si 2.36, C 2.40", "cell's_moment_μB": 1.0, "guest's_Hirshfeld_moment_μB": 0.25, "highest_filled_level": {"over_the_film's_valence_edge_eV": 1.06, "share_on_the_guest": 0.17}, "lowest_empty_level": {"over_the_film's_valence_edge_eV": 1.85, "share_on_the_guest": 0.22}, "atoms_within_3.6_Å_of_the_guest_xyz": "H 1.48 -0.47 0.10; H 0.08 0.14 1.64; H -0.24 -2.07 0.38; Si 0.82 -0.84 -1.96; Si 0.46 2.26 -0.02; Si -0.98 1.20 -1.79; C -2.23 0.75 -0.45; H -2.06 1.20 0.54; H 2.70 0.15 1.14; Si -3.01 -0.96 -0.31; C -0.55 -3.13 0.47; H -1.27 2.50 1.75; C -0.36 2.96 -1.68; C -0.33 3.03 1.61; C 2.12 2.77 -0.82"}, "cell 2": {"from_its_crystal_eV": 0.43, "film's_bonds_changed": {"broken": {"Si–C": 3, "Si–Si": 1, "Si–H": 1}, "made": {"Si–C": 2, "C–H": 1}}, "neighbours_Å": "H 1.91, H 2.19, Si 2.20, Si 2.29, Si 2.42", "cell's_moment_μB": 1.0, "guest's_Hirshfeld_moment_μB": 0.36, "highest_filled_level": {"over_the_film's_valence_edge_eV": 0.92, "share_on_the_guest": 0.26}, "lowest_empty_level": {"over_the_film's_valence_edge_eV": 1.71, "share_on_the_guest": 0.28}, "atoms_within_3.6_Å_of_the_guest_xyz": "H 1.32 0.17 -1.36; H 0.17 -1.55 1.54; Si -0.50 2.14 -0.11; Si -1.50 -1.45 -0.96; Si -2.00 0.28 1.32; H 2.43 -0.89 0.84; H 2.26 0.70 1.46; Si 2.57 0.97 -0.83; C 2.90 0.09 0.81; C -0.11 -1.71 2.60; C -1.16 1.29 2.70; H 0.17 -0.63 -3.19; C -2.38 -0.37 -2.23; H -0.56 2.15 2.42; H 0.00 3.20 0.82; H 0.25 -2.77 -2.04; Si -2.95 1.25 -1.39; Si -0.10 -0.05 3.49; H 1.92 2.91 0.59; C -1.92 2.86 -0.92; H -1.76 -0.12 -3.10; C -0.78 -3.01 -1.78"}, "cell 3": {"from_its_crystal_eV": 0.22, "film's_bonds_changed": {"broken": {"Si–C": 2, "Si–H": 2}, "made": {"Si–C": 1, "Si–H": 2}}, "neighbours_Å": "H 1.58, H 1.72, H 2.18, Si 2.25, H 2.26, Si 2.29", "cell's_moment_μB": 1.0, "guest's_Hirshfeld_moment_μB": 0.01, "atoms_within_3.6_Å_of_the_guest_xyz": "H 1.55 -0.19 -0.22; H -1.71 0.15 -0.06; H 0.47 -1.66 -1.32; Si 0.17 1.44 1.72; H -0.63 -1.47 1.60; Si 1.31 1.60 -0.98; H -1.31 -1.99 -1.15; C -0.32 -2.44 -1.22; Si -2.34 0.35 1.40; H 0.96 -1.97 2.08; C -0.05 -2.35 1.90; H 2.85 -0.22 1.17; H 1.70 1.16 -2.36; C -1.24 0.82 2.85; H -0.73 1.42 -2.93; H 2.29 -0.86 -2.35; H -2.78 0.77 -1.81; Si 0.15 -3.46 0.35"}}}, "+1": {"mean_from_its_crystal_eV": {"r²SCAN": 1.24, "r²SCAN+rVV10": 1.22, "PBEsol": 1.22}, "mean_from_the_free_atom_eV": {"r²SCAN": -4.17, "r²SCAN+rVV10": -4.57, "PBEsol": -5.45, "HSE06": -3.42, "DD-PBE0": -3.43}, "r²SCAN_lowest_sites": {"cell 1": {"from_its_crystal_eV": 1.75, "charge_correction_in_that_eV": 0.24, "film's_bonds_changed": {"broken": {"Si–Si": 1, "Si–H": 1}}, "neighbours_Å": "H 1.55, H 2.18, C 2.22, Si 2.31, Si 2.31, Si 2.33", "cell's_moment_μB": 0, "lowest_empty_level": {"over_the_film's_valence_edge_eV": 1.18, "share_on_the_guest": 0.27}, "atoms_within_3.6_Å_of_the_guest_xyz": "H 1.48 -0.30 0.32; H 0.02 -2.11 0.53; C -2.07 0.75 -0.30; Si -0.89 1.31 -1.67; Si 1.25 -0.97 -1.69; Si 0.66 2.23 0.04; H -1.95 1.23 0.68; Si -2.84 -0.99 -0.16; H 2.39 -1.66 -1.03; H 2.90 -0.13 1.08; H -1.04 2.36 1.95; C -0.31 -3.17 0.63; C -0.16 2.98 -1.57; C -0.11 2.89 1.75; C -1.20 0.52 -3.29; C -2.40 -2.08 -1.65; C 0.27 -2.18 -2.84"}, "cell 2": {"from_its_crystal_eV": 0.85, "charge_correction_in_that_eV": 0.24, "film's_bonds_changed": {"broken": {"Si–C": 3, "Si–Si": 1, "Si–H": 1}, "made": {"Si–C": 2, "C–H": 1}}, "neighbours_Å": "H 1.91, Si 2.26, Si 2.29, Si 2.31", "cell's_moment_μB": 0, "lowest_empty_level": {"over_the_film's_valence_edge_eV": 1.24, "share_on_the_guest": 0.26}, "atoms_within_3.6_Å_of_the_guest_xyz": "H 0.41 -1.65 0.86; Si -0.32 2.13 -0.68; Si -2.05 0.53 0.88; Si -1.29 -1.24 -1.47; C -0.02 -1.50 1.90; H 2.35 0.93 0.66; H 2.56 -0.67 -0.01; C -1.07 1.54 2.14; Si 0.03 0.17 2.86; H 1.58 0.70 -2.31; C 3.01 0.33 0.02; H -0.49 2.41 1.86; H 0.33 3.07 0.27; Si 2.80 1.25 -1.65; C -2.12 -0.16 -2.76; C -2.85 -1.90 -0.65; C -3.36 1.05 -0.31"}, "cell 3": {"from_its_crystal_eV": 1.11, "charge_correction_in_that_eV": 0.23, "film's_bonds_changed": {"broken": {"Si–C": 3, "Si–Si": 1, "Si–H": 2}, "made": {"Si–C": 1, "Si–H": 2, "C–C": 1}}, "neighbours_Å": "H 1.84, Si 2.20, Si 2.31, Si 2.35, C 2.61, Si 2.86", "cell's_moment_μB": 0, "lowest_empty_level": {"over_the_film's_valence_edge_eV": 1.12, "share_on_the_guest": 0.26}, "atoms_within_3.6_Å_of_the_guest_xyz": "H -1.06 -1.44 0.46; Si 0.71 -0.32 2.06; Si 2.18 -0.43 -0.61; Si 0.67 2.12 -0.78; H -0.27 -0.18 -2.43; C -1.30 2.18 -0.57; Si -2.03 1.67 1.14; Si -1.93 -1.22 1.76; H -2.45 -0.89 -1.42; H 2.32 -0.24 -2.10; H 2.50 -1.87 -0.44; C -0.81 0.52 -3.10; C -0.74 -0.75 3.15; Si -2.17 1.41 -2.14; C -0.82 2.17 2.45; C -3.15 0.10 1.41; H 0.88 -3.22 -0.92; C -3.15 -0.06 -1.60; C 1.68 3.09 0.42; C 3.54 0.52 0.30"}}}, "+3": {"mean_from_its_crystal_eV": {"r²SCAN": 5.52, "r²SCAN+rVV10": 5.5, "PBEsol": 5.16}, "mean_from_the_free_atom_eV": {"r²SCAN": 0.12, "r²SCAN+rVV10": -0.29, "PBEsol": -1.51, "HSE06": 0.7, "DD-PBE0": 0.7}, "r²SCAN_lowest_sites": {"cell 1": {"from_its_crystal_eV": 5.92, "charge_correction_in_that_eV": 2.16, "film's_bonds_changed": {"broken": {"Si–Si": 1, "Si–H": 1, "Si–C": 3}, "made": {"Si–H": 2, "Si–C": 1, "C–C": 1}}, "neighbours_Å": "H 1.96, C 2.13, Si 2.30, Si 2.31, Si 2.63, C 2.69", "cell's_moment_μB": 0, "lowest_empty_level": {"over_the_film's_valence_edge_eV": -0.21, "share_on_the_guest": 0.18}, "atoms_within_3.6_Å_of_the_guest_xyz": "H -0.13 0.81 -1.78; C 1.07 -0.91 1.60; Si -0.07 1.75 1.48; Si 2.27 -0.06 -0.42; H -2.09 1.45 -0.56; Si -1.93 -1.44 -1.06; Si 0.24 -2.44 0.99; C -0.45 -2.53 -0.81; C -0.29 1.89 -2.06; C 2.55 -0.46 1.45; C -1.86 1.27 1.97; Si -1.28 2.83 -0.80; Si -3.04 0.93 0.59; H -1.85 0.41 2.63; Si 0.91 -2.25 -2.30; C 2.55 -1.53 -1.59; Si 0.18 -1.15 3.20; C -3.29 -0.89 0.16; C 2.78 1.57 -1.24; C -0.32 3.37 0.61; C -1.25 -2.29 2.29; H 0.46 -0.07 -3.46"}, "cell 2": {"from_its_crystal_eV": 5.52, "charge_correction_in_that_eV": 2.15, "film's_bonds_changed": {"broken": {"Si–C": 3, "Si–Si": 1, "Si–H": 2}, "made": {"Si–C": 3, "C–H": 1}}, "neighbours_Å": "H 1.62, H 1.99, Si 2.37, Si 2.37", "cell's_moment_μB": 0, "lowest_empty_level": {"over_the_film's_valence_edge_eV": -0.54, "share_on_the_guest": 0.25}, "atoms_within_3.6_Å_of_the_guest_xyz": "H 0.23 0.71 -1.43; H 0.52 -1.69 0.90; Si -0.38 2.18 -0.53; C -0.05 -1.45 1.84; Si -2.13 0.54 0.89; Si -1.32 -1.30 -1.48; H 2.27 0.75 0.80; H 2.61 -0.72 -0.14; C -1.05 1.54 2.09; Si 0.06 0.18 2.86; C 3.00 0.25 0.14; H 0.45 3.04 0.31; H -0.48 2.44 1.90; C -2.12 -0.17 -2.73; C -2.87 -1.91 -0.63; C -3.42 1.05 -0.31"}, "cell 3": {"from_its_crystal_eV": 5.13, "charge_correction_in_that_eV": 1.79, "film's_bonds_changed": {"broken": {"Si–H": 2, "Si–C": 2, "Si–Si": 1}, "made": {"C–H": 2}}, "neighbours_Å": "H 2.01, Si 2.22, Si 2.31, Si 2.34", "cell's_moment_μB": 0, "highest_filled_level": {"over_the_film's_valence_edge_eV": -1.95, "share_on_the_guest": 0.52}, "atoms_within_3.6_Å_of_the_guest_xyz": "H 1.61 0.69 0.99; Si -1.98 0.05 -1.01; Si -1.39 1.76 0.56; Si 1.03 -0.40 -2.06; H 1.02 1.80 -1.14; H 2.35 -0.81 -0.13; H -1.10 0.30 2.51; C -0.95 1.38 2.34; H -1.90 -1.80 1.27; H 0.08 1.61 2.57; C 2.72 -0.71 -1.16; H 0.68 -2.79 -1.61; C 0.58 -2.15 -2.49; Si 2.68 1.76 1.23; C 1.37 2.77 -1.57; C -2.44 1.34 -2.24"}}}}, "charges_with_no_value": {"+2": "In r²SCAN a hole lies in the film, or in a new bond between its anions, in most or all of the cells."}, "doubts": ["Some of these results are doubtful; see the notes after them."], "notes_on_the_results": {"doubts": ["No lower charge than the stablest was tried.", "At charge 0 in cell 3, in r²SCAN, r²SCAN+rVV10 and PBEsol, a hole lies in the film, or in a new bond between its anions.", "At charge 0 in cell 3, in HSE06 and DD-PBE0, much of the spin lies in the film, away from the guest.", "At charge +3 in cell 3, in r²SCAN, r²SCAN+rVV10 and PBEsol, a hole lies in the film, or in a new bond between its anions."]}, "run_times": ["the guest's starting places, by geometry alone, 3 runs: 21 to 22 s each on 4 vCPUs (AMD EPYC).", "relaxations with a learned potential, and not DFT, 30 runs (145 atoms): 6 to 27 s each on one shared H100.", "relaxations at each charge, in r²SCAN at the searches' cutoff, in our DFT code, 3 runs (145 atoms): 1,756 to 3,663 s each on 16 vCPUs (AMD EPYC, Intel Xeon).", "relaxations at each charge, in r²SCAN at the searches' cutoff, in our DFT code, 8 runs (145 atoms): 161 to 2,751 s each on 4 vCPUs (AMD EPYC 9755, Intel Xeon).", "single points in r²SCAN, then r²SCAN+rVV10, then PBEsol, with the search for lower states, in our DFT code, 15 runs (144 to 145 atoms): 31 to 484 s each on 8 vCPUs (AMD EPYC, AMD EPYC 9755, Intel Xeon).", "single points in HSE06, then DD-PBE0, with the search for lower states, in our DFT code, 3 runs (144 atoms): 13 to 19 s each on one H200.", "relaxations of the film with the guest taken out, in r²SCAN at the searches' cutoff, in our DFT code, 3 runs (144 atoms): 260 to 692 s each on 4 vCPUs (AMD EPYC 9755, Intel Xeon).", "single points in r²SCAN, with the search for lower states, in our DFT code, 3 runs (144 atoms): 185 to 256 s each on 8 vCPUs (AMD EPYC 9755, Intel Xeon).", "single points in HSE06, then DD-PBE0, with the search for lower states, in our DFT code, 7 runs (145 atoms): 22 to 54 s each on one H100.", "single points in HSE06, then DD-PBE0, with the search for lower states, in our DFT code, 5 runs (145 atoms): 381 to 960 s each on 16 vCPUs (AMD EPYC, Intel Xeon).", "the free atom in r²SCAN, in our DFT code (1 atoms): 34 s on 8 vCPUs (AMD EPYC).", "the free atom in r²SCAN+rVV10, in our DFT code (1 atoms): 91 s on 8 vCPUs (Intel Xeon).", "the free atom in PBEsol, in our DFT code (1 atoms): 21 s on 8 vCPUs (AMD EPYC).", "the free atom in HSE06, in our DFT code (1 atoms): 59 s on 8 vCPUs (Intel Xeon).", "the free atom in DD-PBE0, in our DFT code (1 atoms): 31 s on 8 vCPUs (AMD EPYC).", "the guest's own crystal, relaxed in r²SCAN, in our DFT code (1 atoms): 12 s on 8 vCPUs (AMD EPYC).", "the guest's own crystal, relaxed in r²SCAN+rVV10, in our DFT code (1 atoms): 25 s on 8 vCPUs (Intel Xeon).", "the guest's own crystal, relaxed in PBEsol, in our DFT code (1 atoms): 13 s on 8 vCPUs (AMD EPYC)."]}